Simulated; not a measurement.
{"formula": "PdPuO4", "space_group": "P2_1/c", "property": "refractive index and optical absorption", "method": {"name": "r²SCAN by independent particles, moved to HSE06's gap, without excitons, local fields, phonons or spin–orbit coupling", "program": "dft", "known_error": "We have no test on magnets, and in our tests on 54 other crystals with direct gaps over 1.2 eV, it missed the refractive index measured below the gap by 3% on average."}, "notes": ["Spin–orbit coupling, which is left out, splits a partly filled f shell, and may change the gap and this spectrum markedly.", "The onsets share the error of HSE06's gap. We have no test on such magnets, and in our tests on four magnetic dioxides of actinides HSE06 missed the measured gap by 0.3 eV on average.", "The remaining notes are on the crystal's structure and ground state.", "A partly filled 5f shell has several states in r²SCAN, and a calculation can end in one that is up to 0.1 eV per atom above the lowest, with another gap and another ranking of the magnetic orders.", "r²SCAN puts the filled 5f levels of plutonium too high and the empty ones too low, so the real gap may be much wider than r²SCAN's, as it was by 1.5 to 2 eV in our tests of three dioxides.", "r²SCAN can choose the wrong magnetic order, or give one to a crystal that really has none."], "caution": "Some of these results are doubtful; see the notes after them.", "values": {"refractive_index_at_long_wavelengths": 2.95, "electronic_permittivity": 8.71, "refractive_index_at_589_nm": 4.07, "refractive_index_at_589_nm_by_polarisation": {"nearly perpendicular to the bc plane": 3.23, "along b": 3.68, "at 9° from c": 5.08}, "birefringence_at_long_wavelengths": 0.295, "birefringence_at_589_nm": 1.849, "abbe_number": null, "onset_of_direct_absorption_at_1_per_μm_eV": 1.97, "onset_above_band_gap_eV": 0.17, "onset_of_direct_absorption_at_10_per_μm_eV": 1.97, "direct_absorption_at_589_nm_per_μm": 34, "efficiency_of_an_ideal_solar_cell_0.5_μm_thick_by_direct_absorption_percent": 20.9}, "structure": {"cell": {"a": 5.83, "b": 5.109, "c": 6.056, "beta": 116.86}, "sites": [["Pd", "2a", 0, 0, 0], ["Pu", "2d", 0.5, 0, 0.5], ["O", "4e", 0.1548, 0.1862, 0.3423], ["O", "4e", 0.3439, 0.6767, 0.6495]], "relaxed_in": "r²SCAN", "starting_structure": "a calculated one from the Alexandria database"}, "ground_state": {"method": "r²SCAN", "program": "dft", "energy_above_hull_meV_per_atom": 107, "magnetic_order": "antiferromagnetic"}, "notes_on_the_results": {"notes": ["Every transition is moved up by 1.41 eV, which makes the least direct gap 1.97 eV, as in HSE06. The band gap in HSE06 is 1.80 eV, and without phonons nothing is absorbed between the two.", "The transition across r²SCAN's least direct gap is weak: its Kane energy 2|p|²/m is 0.04 eV, as a mean over polarisations. No transition at that point up to 3.0 eV higher has a mean Kane energy of 1 eV. But absorption is strong just above that gap, so the transition across the least direct gap doesn't describe the edge.", "Up to 9 eV, the mean ε₂, smoothed by 0.1 eV, has peaks of 11 at 2.1 eV, 7.2 at 2.8 eV, 9.1 at 3.7 eV and 7.0 at 6.3 eV.", "Light of 589 nm lies above the direct gap, so the index there is the real part of a complex one, which we haven't tested and which can change fast with the wavelength. The mean index doesn't rise from 656 nm to 486, where it is 3.99 and 3.36, so it has no Abbe number.", "Sunlight (AM1.5G) offers 19.7 mA/cm² above the band gap of 1.80 eV, of which a film 500 nm thick on a mirror, with no reflection at its front, absorbs 15.2 by direct transitions. With only the radiative loss of a perfect absorber with that gap, a film's efficiency would be 20.9%. That is as uncertain as the absorption near the edge.", "The shift exceeds the gap that it corrects, so the strength of the absorption near the edge is uncertain. Where that absorption is strong, the index is uncertain too, even at long wavelengths. In a magnet one shift for all transitions is crude, and those within an ion's own shell, which colour many such crystals, are missing. Its magnetic order, with its orbitals, has less symmetry than the given structure, and so adds to any difference between polarisations. Domains, or warmth, would average that part out. With Pu, spin–orbit coupling could lower the edge by anything from almost nothing to about 1.2 eV, and no value from this spectrum is corrected for that. If p, d or f levels of Pu form a band edge, spin–orbit coupling mixes them, which can brighten a weak or forbidden transition, though not one that parity forbids. r²SCAN misplaces the f levels of Pu, so the transitions from or to them are unreliable.", "HSE06 can hold up moments and open a false gap in a compound of a 4d or 5d metal that is really a metal, as many ruthenates and molybdates are.", "The remaining notes are on the crystal's structure and ground state.", "The ground state's moments on plutonium are the spins alone, without the orbital moments that spin–orbit coupling brings. The real moments on plutonium, and their order, may be quite different, or they may vanish.", "In its magnetic order, a distortion shifts atoms by up to 0.01 Å, which is averaged out in the structure that is given."]}, "run_times": {"this_property": ["HSE06 single point with band energies, 2 runs (24 atoms, 24 k-points, bands at 7 k-points, spin-polarised): 18 to 25 min each on 16 vCPUs (Intel Xeon).", "PBEsol+U single point, 2 runs (24 atoms, 8 k-points, spin-polarised): 26 to 61 s each on 4 vCPUs (Intel Xeon).", "PBEsol+U search for the lowest filling of the orbitals (24 atoms, 8 k-points, spin-polarised, light settings): 3.8 min on 4 vCPUs (Intel Xeon).", "r²SCAN single point with independent-particle optics, 2 runs (24 atoms, 288 k-points, spin-polarised): 7.1 min (1 k-point for the optics, 99 empty bands) and 70 min (138 empty bands, k·p interpolation between the k-points) on 16 vCPUs.", "Together these used 32 vCPU-hours."]}}